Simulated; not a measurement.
{"series": "Fe between the atoms in In2O3, at each charge, as a scatterer of heat", "what_changes": "the charge", "about": "These values are gathered from the members' own records, and the series may have further members that aren't given here. A pair of members is compared in the methods that have both. The methods disagree on it if two put it in opposite orders, each by more than any stated margin, and it's otherwise too close to tell if one is within that margin. Signs are counted likewise. A percentage is null where the mean size is within the margin. Agreement between methods doesn't show that they're right.", "quantities": [{"quantity": "the thermal resistivity that 1e20 defects per cm³ add at 300 K, in m K/kW", "methods_and_checks": ["Each value is from VASP's force constants in that method, our T-matrix for one defect, and phono3py's Boltzmann equation, with our own sum over the three lowest branches. HSE06 and PBEsol take part of their force constants from r²SCAN, so the three aren't independent. Scattering by free carriers is left out, and for dopants that give them the measured added resistivity is typically four times r²SCAN's. For other impurities r²SCAN's is typically off by a factor of 1.6, either way. Both missed our pass mark of 1.5. Defects nearly always lower the conductivity, so the tally of signs says little here."], "members": [{"member": "a charge of +3", "note": "It's rough in PBEsol, for a reason that its own record gives.", "r²SCAN": 74.6, "HSE06": 69.0, "PBEsol": 94.7}, {"member": "a charge of +2", "note": "It's rough in every method, for a reason that its own record gives. ", "r²SCAN": 57.6, "HSE06": 57.7, "PBEsol": 51.7}], "agreement": {"all methods": {"on_each_member's_sign": {"agree": 2, "disagree": 0}, "on_each_pair's_order": {"agree": 1, "disagree": 0}}, "HSE06 against r²SCAN": {"on_each_member's_sign": {"agree": 2, "disagree": 0}, "on_each_pair's_order": {"agree": 1, "disagree": 0}, "mean_difference": -2.75, "mean_absolute_difference_as_percent_of_the_mean_size": 4.3, "mean_absolute_difference_in_changes_between_members_as_percent_of_their_mean_size": 33.5}, "PBEsol against r²SCAN": {"on_each_member's_sign": {"agree": 2, "disagree": 0}, "on_each_pair's_order": {"agree": 1, "disagree": 0}, "mean_difference": 7.1, "mean_absolute_difference_as_percent_of_the_mean_size": 19.7, "mean_absolute_difference_in_changes_between_members_as_percent_of_their_mean_size": 152.9}}}, {"quantity": "the fall in the conductivity, as a mean over directions, at 300 K with 1e20 defects per cm³, in per cent", "methods_and_checks": ["Each value is from VASP's force constants in that method, our T-matrix for one defect, and phono3py's Boltzmann equation, with our own sum over the three lowest branches. HSE06 and PBEsol take part of their force constants from r²SCAN, so the three aren't independent. Scattering by free carriers is left out, and for dopants that give them the measured added resistivity is typically four times r²SCAN's. For other impurities r²SCAN's is typically off by a factor of 1.6, either way. Both missed our pass mark of 1.5. Defects nearly always lower the conductivity, so the tally of signs says little here."], "members": [{"member": "a charge of +3", "note": "It's rough in PBEsol, for a reason that its own record gives.", "r²SCAN": 49.0, "HSE06": 45.9, "PBEsol": 53.6}, {"member": "a charge of +2", "note": "It's rough in every method, for a reason that its own record gives. ", "r²SCAN": 42.6, "HSE06": 41.5, "PBEsol": 38.7}], "agreement": {"margin": 1.0, "all methods": {"on_each_member's_sign": {"agree": 2, "disagree": 0}, "on_each_pair's_order": {"agree": 1, "disagree": 0}}, "HSE06 against r²SCAN": {"on_each_member's_sign": {"agree": 2, "disagree": 0}, "on_each_pair's_order": {"agree": 1, "disagree": 0}, "mean_difference": -2.1, "mean_absolute_difference_as_percent_of_the_mean_size": 4.6, "mean_absolute_difference_in_changes_between_members_as_percent_of_their_mean_size": 31.3}, "PBEsol against r²SCAN": {"on_each_member's_sign": {"agree": 2, "disagree": 0}, "on_each_pair's_order": {"agree": 1, "disagree": 0}, "mean_difference": 0.35, "mean_absolute_difference_as_percent_of_the_mean_size": 9.3, "mean_absolute_difference_in_changes_between_members_as_percent_of_their_mean_size": 132.8}}}]}